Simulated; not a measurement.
{"formula": "BaRh2Si9", "space_group": "C2/c", "property": "point defect", "of": {"defect": "Ba vacancy"}, "method": {"name": "r²SCAN supercell at one k-point, searched from several starting structures in PBEsol, corrected for its size, and set against HSE06's band edges", "program": "VASP 6.6.1, with our DFT code for the band edges and the permittivity, and pydefect 0.10.1 for the correction"}, "notes": ["Charges from +2 to −2 were calculated, in a supercell of 96 atoms whose images lie 12.5 Å apart. There, at one mean-value k-point, away from Γ, VASP relaxed eight defect structures with PBEsol, and then, with r²SCAN, the best at each charge that the defect held. A relaxation stops, often at its first step in the second functional, once it is predicted to gain under 4 meV more in the first or 8 meV in the second, and that gain is counted. One that runs out of steps may have up to 50 meV left. The size correction (after Kumagai and Oba) uses a static permittivity of 30 to 45 by axis, from our DFT code's perturbation theory with r²SCAN. That functional gives this crystal a direct gap of only 0.30 eV, so the permittivity is a rough one, from a coarse k-mesh that avoids the points of high symmetry.", "This method can miss carriers that trap themselves on low-spin Co in its oxides, so it may miss one on Rh here, and a shallow level may in truth be deep.", "The remaining notes are on the crystal's structure and ground state.", "In an intermetallic compound, boride, carbide or silicide of a transition metal, the gap in r²SCAN can be too wide as well as too narrow."], "structure": {"cell": {"a": 6.235, "b": 21.366, "c": 6.249, "beta": 90.36}, "sites": [["Ba", "4e", 0, 0.1869, 0.25], ["Rh", "4e", 0, 0.569, 0.25], ["Rh", "4e", 0, 0.9318, 0.25], ["Si", "4e", 0, 0.7504, 0.25], ["Si", "8f", 0.0006, 0.3402, 0.5248], ["Si", "8f", 0.1264, 0.0435, 0.1113], ["Si", "8f", 0.128, 0.4555, 0.3889], ["Si", "8f", 0.2267, 0.159, 0.7528]], "relaxed_in": "r²SCAN", "starting_structure": "a calculated one from the Materials Project"}, "values": {"host_band_gap_eV": 0.34, "stable_charges": [0, -1, -2], "transition_levels": [{"charges": "0/-1", "above_valence_band_eV": 0.0, "below_conduction_band_eV": 0.34, "kind": "shallow acceptor"}, {"charges": "-1/-2", "above_valence_band_eV": 0.01, "below_conduction_band_eV": 0.33, "kind": "shallow acceptor"}], "formation_energy_with_fermi_level_at_valence_band_top_eV": {"0": 2.5, "-1": 2.5, "-2": 2.51}, "formation_energy_with_fermi_level_in_mid_gap_eV": 2.17, "growth_for_these_energies": {"favours_the_defect": "most", "chemical_potentials_from_elements_at_0_K_eV": {"Ba": -1.37}, "in_equilibrium_with": ["the phases into which the crystal would decompose, in its place", "elemental Si", "solid BaSi₂ from the Materials Project"]}}, "ground_state": {"method": "r²SCAN", "program": "our DFT code", "energy_above_hull_meV_per_atom": 11, "magnetic_order": "none"}, "notes_on_the_results": {"notes": ["Aligned by the mean electrostatic potential, HSE06's valence-band top lies 0.20 eV below r²SCAN's, and its conduction-band bottom level with r²SCAN's, whose gap is 0.14 eV with the supercell's settings. Unless it is said below, a deep level stays put while those edges move, so its depth changes by that edge's shift.", "The level (0/−1) is shallow: no deeper state of its hole was found by a search that began in PBEsol, and a hydrogen-like model with a calculated band mass of 0.33 free-electron masses binds it by under 0.01 eV. The level (−1/−2) is shallow: no deeper state of its hole was found by a search that began in PBEsol, and a hydrogen-like model with a calculated band mass of 0.33 free-electron masses binds it by roughly 0.014 eV.", "At a charge of −2, its 18 nearest Si (at first 3.28 to 3.71 Å away) move about 0.05 Å inwards.", "These energies put the crystal 11 meV per atom above its competing phases of other formulas, which is within the functional's error, so it is taken as level with them, which narrows the chemical potentials' range or fixes them."], "on_the_method": {"known_error": "This sort of defect wasn't checked systematically, but donors' levels deeper than 0.1 eV were 0.4 eV from measured ones on average, and anion vacancies' 0.6 eV; formation energies were 0.5 eV off for Schottky and Frenkel pairs, nearly all in halides, and a like calculation of neutral oxygen vacancies was 0.8 eV off."}}, "run_times": {"this_property": ["Our DFT code, r²SCAN single point (24 atoms, 24 k-points): 6 s on 4 vCPUs (AMD EPYC 9R45).", "Our DFT code, HSE06 single point with band energies, 3 runs (24 atoms, 36 k-points): from 2.4 min (bands at 5 k-points) to 3.9 min (bands at 10 k-points) on 32 vCPUs, summing to 8.8 min.", "Our DFT code, r²SCAN single point with band energies (24 atoms, 48 k-points, bands at 4 k-points): 24 s on 4 vCPUs (Intel Xeon Platinum 8375C).", "Our DFT code, r²SCAN DFPT permittivity and Born charges with their ground state (24 atoms, 36 k-points): 35 min on 4 vCPUs (Intel Xeon).", "Our DFT code, r²SCAN DFPT Γ-point phonons with their ground state (24 atoms, 36 k-points): 3.8 min on one H100 GPU.", "pydefect, finite-size charge corrections, 7 runs: 2 to 4 s each on 4 vCPUs, summing to 19 s.", "Its runs, timed or not, include those on the perfect crystal, and any on an element, but not those behind its hull of competing phases."]}}